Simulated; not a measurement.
{"formula": "TlAlSnTe3", "space_group": "Cmcm", "property": "orbital make-up of the electronic states", "method": {"name": "r²SCAN+rVV10, with Löwdin's projections of the states", "program": "our DFT code", "known_error": "In our tests on 61 crystals, our DFT code and VASP agreed within 0.05 eV on a centre and 1 point on a share nine times in ten, but another choice of orbitals often changes a share by 10 to 60% of itself, and typically moves a centre by 0.1 eV, or by 0.3 for an early metal's d and 0.7 for a metal's p."}, "notes": ["Our DFT code projects the states on free atoms' orbitals, made orthogonal by Löwdin's method, and our own script averages over energy, so counts and shares are approximate.", "A shell's centre is the mean energy of the middle 80% of its filled states, over all its element's atoms, and its marks are the means around their 10% and 90% points. Its count includes its share of the bonds, so a formally empty shell has one too.", "Energies are from the valence-band top, and states are counted down to −17 eV. A shell may have gaps between its marks, so its centre is a mean and needn't be a level. Weight in a distant band can pull a mark far out, and the centre too.", "The shares of the highest filled and the lowest empty state are means over any states that are degenerate with them. Those within 0.3 eV can differ, since a flatter band nearby can outweigh that state.", "These states are calculated without spin–orbit coupling, which would split Sn 5p, Te 5p and Tl 6p, and could mix or swap the make-up of the band edges.", "The remaining notes are on the crystal's structure and ground state.", "The ground state's two gaps alone don't show whether spin–orbit coupling has inverted the bands."], "caution": "Some of these results are doubtful; see the notes after them.", "structure": {"cell": {"a": 4.383, "b": 15.079, "c": 11.916}, "sites": [["Tl", "4c", 0, 0.2487, 0.25], ["Al", "4c", 0, 0.545, 0.25], ["Sn", "4a", 0, 0, 0], ["Te", "4c", 0, 0.9358, 0.25], ["Te", "8f", 0, 0.3593, 0.569]], "relaxed_in": "r²SCAN+rVV10", "starting_structure": "a calculated one from the Open Quantum Materials Database"}, "values": {"filled_shells": {"Tl 6s": {"electrons_per_atom": 1.9, "centre_eV": -5.62, "lower_mark_eV": -6.9, "upper_mark_eV": -2.1}, "Tl 6p": {"electrons_per_atom": 1.1, "centre_eV": null, "lower_mark_eV": null, "upper_mark_eV": -1.2}, "Al 3p": {"electrons_per_atom": 1.8, "centre_eV": null, "lower_mark_eV": null, "upper_mark_eV": -2.3}, "Sn 5s": {"electrons_per_atom": 1.9, "centre_eV": -6.17, "lower_mark_eV": -9.3, "upper_mark_eV": -0.9}, "Sn 5p": {"electrons_per_atom": 1.9, "centre_eV": null, "lower_mark_eV": null, "upper_mark_eV": -2.0}, "Te 5s": {"electrons_per_atom": 1.7, "centre_eV": -11.53, "lower_mark_eV": -12.7, "upper_mark_eV": -7.2}, "Te 5p": {"electrons_per_atom": 4.3, "centre_eV": -3.06, "lower_mark_eV": -6.1, "upper_mark_eV": -1.3}}, "shares_within_0.3_eV_of_the_valence_band_top_percent": {"Te 5p": 62, "Sn 5s": 25, "Sn 5p": 4, "Al 3p": 3, "Tl 6p": 2, "Te 5s": 1, "the rest": 3}, "shares_within_0.3_eV_of_the_conduction_band_bottom_percent": {"Sn 5p": 47, "Al 3p": 8, "Te 5p": 7, "Tl 6p": 4, "Te 5s": 4, "Sn 5s": 1, "the rest": 29}, "shares_of_the_highest_filled_state_percent": {"Te 5p": 67, "Sn 5s": 28, "Al 3p": 3, "the rest": 2}, "shares_of_the_lowest_empty_state_percent": {"Sn 5p": 38, "Al 3p": 11, "Te 5p": 5, "Tl 6p": 4, "Te 5s": 2, "the rest": 40}}, "ground_state": {"method": "r²SCAN+rVV10", "program": "our DFT code", "energy_above_hull_meV_per_atom": 51, "magnetic_order": "none"}, "notes_on_the_results": {"notes": ["Part of Tl 6p lies far down, among the s bands, which pull its lower mark down to −11.9 eV, and can pull its centre too, which comes out at −4.20 eV, so neither is given as a value.", "Part of Al 3p lies far down, among the s bands, which pull its lower mark down to −12.0 eV, and can pull its centre too, which comes out at −5.94 eV, so neither is given as a value.", "Part of Sn 5p lies far down, among the s bands, which pull its lower mark down to −11.0 eV, and can pull its centre too, which comes out at −4.16 eV, so neither is given as a value.", "The rest of the states lies in shells that aren't named, such as most elements' outer s, or in no orbital, as between the atoms. At the lowest empty state it is so large that the named shells are a poor description.", "The remaining notes are on the crystal's structure and ground state.", "In r²SCAN+rVV10, a gap as narrow as this crystal's is often half the real one, or less."]}, "run_times": {"this_property": ["Our DFT code, r²SCAN+rVV10 single point with density of states (12 atoms, 147 k-points, 845-point k-mesh for the density of states): 45 s on 16 vCPUs (Intel Xeon)."]}}